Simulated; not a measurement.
{"formula": "Sc11Fe4Ga9", "space_group": "Cmmm", "property": "electric field gradients and quadrupole couplings", "method": {"name": "r²SCAN", "program": "dft", "known_error": "In our tests on 74 crystals, none a known magnet or with a U, 83 quadrupole couplings lay typically 10% from the measured ones, but small ones can be far off, and in four salts with nearly degenerate d orbitals Fe's Mössbauer splittings were mostly 1.6 to 3 times too large."}, "notes": ["The gradients are for atoms at rest. Vzz is the tensor's principal value of largest size. A coupling is the size of eQVzz/h, for the isotope's tabulated quadrupole moment Q (Stone, IAEA, INDC(NDS)-0833, 2021). A site's number counts its element's sites in the structure's order.", "The gradients are those of the magnetic state, whose order, uneven filling of the orbitals or slight distortion can give a site a gradient or an asymmetry that the structure's symmetry forbids. Where it makes a site's atoms differ, the largest is given. An NQR line leaves out the hyperfine field of that order, which would split it.", "The remaining notes are on the crystal's structure and ground state.", "r²SCAN puts the magnetic metals Cr, Fe and Co too low in energy beside many of their compounds, so one that has been made can seem unstable, most of all where that element is among its competing phases.", "r²SCAN can give a metal moments that are too large, or that the real one lacks, and can choose the wrong order."], "caution": "Some of these results are doubtful; see the notes after them.", "values": {"sites": {"Sc1": {"Vzz_1e21_V_per_m2": 1.89, "asymmetry": 0.57, "isotope": "45Sc", "quadrupole_coupling_size_MHz": 10.1, "highest_NQR_line_MHz": 2.08}, "Sc2": {"Vzz_1e21_V_per_m2": 3.37, "asymmetry": 0.15, "isotope": "45Sc", "quadrupole_coupling_size_MHz": 17.9, "highest_NQR_line_MHz": 3.83}, "Sc3": {"Vzz_1e21_V_per_m2": 0.82, "asymmetry": 0.21, "isotope": "45Sc", "quadrupole_coupling_size_MHz": 4.34, "highest_NQR_line_MHz": 0.925}, "Sc4": {"Vzz_1e21_V_per_m2": 3.37, "asymmetry": 0.12, "isotope": "45Sc", "quadrupole_coupling_size_MHz": 17.9, "highest_NQR_line_MHz": 3.83}, "Sc5": {"Vzz_1e21_V_per_m2": 1.96, "asymmetry": 0.13, "isotope": "45Sc", "quadrupole_coupling_size_MHz": 10.4, "highest_NQR_line_MHz": 2.24}, "Fe": {"Vzz_1e21_V_per_m2": 2.82, "asymmetry": 0.45}, "Ga1": {"Vzz_1e21_V_per_m2": 13.4, "asymmetry": 0.03, "Vzz_axis": "along c", "isotope": "69Ga", "quadrupole_coupling_size_MHz": 55.4, "highest_NQR_line_MHz": 27.7}, "Ga2": {"Vzz_1e21_V_per_m2": -5.62, "asymmetry": 0.5, "Vzz_axis": "towards a neighbouring Fe", "isotope": "69Ga", "quadrupole_coupling_size_MHz": 23.2, "highest_NQR_line_MHz": 12.1}, "Ga3": {"Vzz_1e21_V_per_m2": -5.77, "asymmetry": 0.33, "Vzz_axis": "towards a neighbouring Fe", "isotope": "69Ga", "quadrupole_coupling_size_MHz": 23.9, "highest_NQR_line_MHz": 12.1}}}, "structure": {"cell": {"a": 12.914, "b": 19.368, "c": 3.388}, "sites": [["Sc", "2a", 0, 0, 0], ["Sc", "4g", 0.2978, 0, 0], ["Sc", "4i", 0, 0.1651, 0], ["Sc", "4i", 0, 0.3669, 0], ["Sc", "8p", 0.2454, 0.169, 0], ["Fe", "8q", 0.1452, 0.4041, 0.5], ["Ga", "2c", 0.5, 0, 0.5], ["Ga", "8q", 0.1059, 0.2654, 0.5], ["Ga", "8q", 0.1463, 0.0721, 0.5]], "relaxed_in": "r²SCAN", "starting_structure": "a guess, made by putting other elements into a known structure and scaling its cell"}, "ground_state": {"method": "r²SCAN", "program": "dft", "energy_above_hull_meV_per_atom": 72, "magnetic_order": "antiferromagnetic"}, "notes_on_the_results": {"notes": ["By Löwdin's projections, Ga1's p orbital along the axis of Vzz holds 0.69 electrons, and the two across it 1.02 each on average; Ga2's p orbital along the axis of Vzz holds 0.98 electrons, and the two across it 0.82 each on average; Ga3's p orbital along the axis of Vzz holds 0.96 electrons, and the two across it 0.82 each on average. These counts move charge from anions to cations, so they compare only between sites with like neighbours, and to about 0.03 electron. In our tests such counts followed large changes of a gradient, but not always those of about 10%.", "At Sc1, Sc2, Sc3, Sc4, Sc5 and Fe, a coarser mesh of k-points may change the gradient by up to a quarter, or by 0.04 × 10²¹ V/m² where it is small."]}, "run_times": {"this_property": ["r²SCAN single point with electric field gradients, 2 runs (48 atoms, spin-polarised): 82 s (72 k-points) and 5.3 min (120 k-points) on 16 vCPUs.", "r²SCAN single point (48 atoms, 108 k-points, spin-polarised): 5.6 min on 16 vCPUs (Intel Xeon).", "Together these used 3.3 vCPU-hours."]}}